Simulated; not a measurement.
{"material": "amorphous SiO₂/largely crystalline HfO₂ with an oxide layer of 50% Mg and 50% Sr, at 10.9×10¹⁴ cations/cm²", "family": "thinner and thicker dipole layers between amorphous silica and largely crystalline hafnia", "design": {"dopant": "Mg", "codopant": "Sr", "share": 50, "cations": 12}, "added_cations_1e14_per_cm2": {"Mg": 5.44, "Sr": 5.44}, "method": "Learned potentials made this structure. NEP89 quenched the two films, and PET-MAD relaxed them, and then, with every mass set to 25 u, melted the middle of the stack at 5000 K, held it at 3200 K for 4.5 ps, cooled it to 1400 K in 9 ps and then to 100 K, and relaxed it. r²SCAN at 500 eV (PAW, Γ point, dipole correction) then relaxed it for up to 12 steps, towards 0.12 eV/Å. Atoms tagged 0 stayed where the potentials put them, and those tagged 2 moved as one body. The undoped stacks' and crystalline oxides' values were calculated beforehand in the DFT code, with the same PAW files. A threshold shift is the vacuum step of a blank, which is the same stack with a layer of HfO₂, less this stack's. The blank's layer has as many cations as this one. What HSE06 adds to the blank is taken from a blank with eight. No cell was tested for whether bonds still join the silica to the hafnia.", "check_against_measurements": "At this dose the method failed its check. With La, Al and Y, mean shifts from the blank were 0.37 V off, where predicting no shift gives 0.29, though the three came out in the measured order. From the stack with no layer, which wasn't the check's zero, they were 0.20 V off. The measured values were interpolated or scaled from other doses, and the other elements and quantities are unchecked at this one. Measured with Mg alone, in other stacks: −0.2 V (Ritzenthaler et al., ICICDT 2015) and −0.5 V (Sato et al., VLSI Symposium 2008), both at unknown doses. Measured with Sr alone, in other stacks: the most negative of five caps of unknown dose (Kirsch et al., Applied Physics Letters, 2008), whose shifts were 0.25 to 0.6 V in size (Sivasubramani et al., VLSI Symposium 2007).", "limits": "There is no silicon channel, gate metal or fixed charge, and the layer was put at the interface by hand. The potentials have no explicit long-range electrostatics. PET-MAD's energies favour large dipoles more than r²SCAN's do, so it probably exaggerates differences between layers. The slab's free faces can set its gap. The melt's height is fixed by an assumed volume for each oxide, which the added thickness mostly repeats.", "note": "This is one small glass. Its step scatters from glass to glass by 0.6 to 1.2 V, depending on the layer, so only the mean of many is a prediction. A state's shares are as the DFT code divides it among the atoms, and another division would give other shares.", "zero_of_the_shifts": "The blank only adds HfO₂ to HfO₂, which should shift nothing, yet its vacuum step lies 0.41 ± 0.05 V from that of the stack with no layer, for an unknown cause. So the zero of these shifts is unsure by about that much, and those from the blank were mostly more negative than the measured ones.", "threshold_shift_of_all_cells_V": {"mean": -1.234, "standard_error": 0.091, "cells": 128, "mean_from_the_stack_with_no_layer": -0.824}, "r2SCAN": {"vacuum_step_hafnia_less_silica_eV": 1.373, "slab_gap_eV": 3.053, "highest_filled_state_shares": {"O": 0.94, "Si": 0.0, "Hf": 0.04, "Mg": 0.01, "Sr": 0.01}, "lowest_empty_state_shares": {"O": 0.67, "Si": 0.3, "Hf": 0.0, "Mg": 0.01, "Sr": 0.02}, "threshold_shift_V": -1.934, "largest_force_left_eV_per_angstrom": 0.09, "dopants": {"Mg": {"effective_coordination_number": 4.11, "oxygen_bond_angstrom": 2.009, "share_of_its_oxygens_on_Si": 0.61, "share_of_its_oxygens_on_Hf": 0.52}, "Sr": {"effective_coordination_number": 5.54, "oxygen_bond_angstrom": 2.544, "share_of_its_oxygens_on_Si": 0.47, "share_of_its_oxygens_on_Hf": 0.67}}, "Si_O_Si_bridges": 37, "oxygens_on_one_Si": 21, "O_O_bonds": 0}, "structure_from_the_learned_potentials": {"cell_angstrom": [10.5, 10.5, 30.0], "elements": "O O Si Si Si O O O Si O O Si O O Si O Si O Si Si O O O O O Si O Si O O O O Si O Si Si O O Si O O O O Si O O O O O O Si O O Si O O O O O O Si O Si O Si Si O O O Si Si O O O O O O O Hf O O Hf O Hf O Hf Hf O Hf O Hf Hf O O Hf O O O Hf O O O O O O Hf O O Hf O O Hf O O Hf O Hf O Hf O Hf Hf Hf O Hf O Hf O O O Hf O O O O O O O O O Hf O O Hf Mg O O O O Sr Mg Sr Mg Sr O Sr O Mg Sr Mg Sr Mg O O O O O O", "tags": "111000111001100110111010000111100000001000100111101011110011111010111000221111211121221112211211222122211221112111112111122122111212121122111112111111111111111111111111", "positions_angstrom": [[4.755, 0.067, 10.91], [9.196, 0.443, 10.986], [9.452, 10.151, 16.86], [5.177, 0.056, 6.952], [10.236, 8.836, 7.338], [8.065, 0.122, 8.651], [1.231, 4.059, 11.628], [0.439, 8.535, 11.661], [7.937, 1.225, 11.718], [1.141, 4.42, 7.732], [4.697, 5.555, 5.772], [2.94, 4.259, 16.281], [8.753, 2.479, 12.368], [2.021, 5.082, 5.367], [1.091, 3.98, 6.165], [2.266, 8.686, 13.587], [4.696, 8.94, 11.207], [6.965, 6.523, 6.915], [8.985, 9.876, 9.777], [4.684, 3.978, 9.32], [1.238, 6.146, 9.71], [5.476, 10.496, 8.515], [7.806, 6.619, 9.291], [4.266, 1.364, 6.553], [8.49, 2.088, 6.922], [3.159, 6.142, 5.897], [2.283, 10.496, 5.582], [5.476, 1.015, 9.796], [9.701, 8.804, 15.962], [0.028, 2.317, 9.435], [1.865, 6.402, 12.225], [9.384, 10.019, 6.542], [2.674, 8.983, 6.095], [4.204, 9.258, 6.673], [2.622, 1.268, 6.565], [8.585, 3.684, 6.579], [8.774, 4.814, 7.759], [2.877, 6.382, 7.484], [1.355, 1.517, 9.413], [6.706, 0.15, 6.346], [2.934, 7.616, 5.213], [1.292, 8.655, 6.927], [5.399, 10.343, 14.764], [8.154, 0.487, 7.073], [1.854, 2.555, 5.987], [8.168, 8.733, 10.614], [3.171, 4.48, 9.261], [6.858, 1.612, 10.505], [5.437, 4.449, 10.666], [9.471, 7.399, 7.145], [5.146, 4.082, 12.29], [7.084, 4.106, 5.988], [7.241, 6.665, 11.844], [0.829, 5.56, 11.216], [4.694, 2.347, 9.303], [5.628, 8.074, 10.187], [10.009, 3.853, 5.732], [5.543, 4.683, 8.135], [3.16, 8.497, 11.146], [7.069, 0.44, 12.802], [6.41, 9.706, 13.669], [4.568, 5.415, 13.037], [1.88, 8.082, 12.129], [2.164, 1.002, 8.125], [7.108, 7.488, 10.494], [2.068, 5.464, 8.548], [9.774, 5.815, 11.342], [1.87, 1.118, 10.823], [4.025, 2.964, 12.442], [8.352, 6.4, 7.778], [6.032, 5.204, 6.662], [10.206, 9.215, 8.919], [9.363, 3.336, 23.142], [1.857, 10.196, 22.523], [1.972, 1.844, 20.79], [9.728, 3.466, 15.582], [0.429, 5.832, 18.744], [7.612, 8.725, 13.993], [3.3, 8.597, 22.972], [1.669, 7.905, 16.298], [7.828, 4.52, 21.12], [1.409, 6.722, 20.525], [9.942, 8.68, 24.787], [5.853, 3.722, 21.885], [1.888, 1.602, 24.448], [3.069, 1.56, 22.785], [6.634, 0.156, 18.577], [4.994, 5.689, 21.884], [1.046, 2.18, 15.337], [4.117, 3.378, 22.938], [8.674, 1.417, 22.937], [10.086, 4.436, 17.4], [3.204, 7.941, 21.096], [6.798, 4.752, 23.682], [5.868, 0.136, 21.856], [9.413, 6.395, 16.886], [9.754, 7.03, 22.901], [7.2, 7.743, 24.713], [5.925, 6.616, 23.762], [7.239, 1.966, 18.098], [9.868, 10.171, 22.647], [1.492, 3.552, 22.648], [1.969, 8.648, 24.602], [6.833, 2.121, 22.535], [2.93, 1.26, 15.389], [0.614, 6.923, 24.362], [1.711, 6.812, 22.663], [7.856, 10.037, 17.163], [5.654, 7.31, 20.654], [2.328, 4.898, 20.726], [1.88, 5.027, 24.671], [8.354, 7.225, 15.315], [10.143, 3.107, 18.968], [5.461, 9.423, 20.07], [7.989, 3.372, 14.354], [7.344, 0.72, 20.37], [8.707, 5.24, 22.903], [4.645, 6.981, 19.003], [0.649, 3.361, 20.76], [5.933, 3.505, 19.899], [0.376, 7.791, 17.706], [3.011, 5.173, 22.963], [0.5, 3.385, 24.342], [9.809, 7.123, 13.998], [8.37, 8.54, 23.308], [9.884, 1.42, 24.63], [4.857, 1.503, 15.962], [10.209, 5.196, 21.24], [10.05, 7.674, 20.203], [7.367, 10.333, 23.306], [7.993, 2.832, 19.682], [9.904, 5.21, 24.683], [8.274, 4.612, 18.447], [5.384, 8.388, 22.525], [7.423, 6.98, 22.183], [1.827, 8.171, 19.066], [3.93, 6.763, 24.023], [4.295, 0.021, 23.21], [7.234, 7.066, 19.462], [6.508, 2.52, 15.264], [8.853, 6.058, 19.863], [4.62, 1.556, 21.231], [9.523, 1.99, 21.082], [0.676, 10.27, 24.236], [0.662, 8.313, 14.697], [0.883, 1.749, 13.495], [4.165, 3.256, 16.816], [3.549, 5.701, 16.448], [10.229, 9.717, 18.219], [8.037, 4.375, 10.686], [9.32, 7.536, 12.209], [3.05, 0.733, 12.926], [2.68, 4.493, 12.998], [5.853, 5.488, 17.555], [4.837, 0.544, 17.724], [3.764, 2.582, 19.238], [1.591, 3.7, 17.11], [3.666, 8.61, 19.282], [3.892, 7.782, 15.356], [6.319, 6.143, 13.613], [0.394, 10.274, 20.472], [0.318, 2.272, 11.72], [10.205, 0.883, 16.161], [6.271, 6.984, 15.502], [5.318, 8.841, 12.71], [7.88, 5.283, 14.579], [6.669, 3.871, 12.761], [2.329, 3.907, 14.796]]}, "structure_after_r2SCAN": {"cell_angstrom": [10.5, 10.5, 30.0], "elements": "O O Si Si Si O O O Si O O Si O O Si O Si O Si Si O O O O O Si O Si O O O O Si O Si Si O O Si O O O O Si O O O O O O Si O O Si O O O O O O Si O Si O Si Si O O O Si Si O O O O O O O Hf O O Hf O Hf O Hf Hf O Hf O Hf Hf O O Hf O O O Hf O O O O O O Hf O O Hf O O Hf O O Hf O Hf O Hf O Hf Hf Hf O Hf O Hf O O O Hf O O O O O O O O O Hf O O Hf Mg O O O O Sr Mg Sr Mg Sr O Sr O Mg Sr Mg Sr Mg O O O O O O", "tags": "111000111001100110111010000111100000001000100111101011110011111010111000221111211121221112211211222122211221112111112111122122111212121122111112111111111111111111111111", "positions_angstrom": [[4.813, 0.126, 10.914], [9.223, 0.481, 10.967], [9.504, 10.332, 16.837], [5.177, 0.056, 6.952], [10.236, 8.836, 7.338], [8.065, 0.122, 8.651], [1.266, 4.17, 11.612], [0.479, 8.647, 11.646], [7.988, 1.308, 11.687], [1.141, 4.42, 7.732], [4.697, 5.555, 5.772], [3.045, 4.412, 16.253], [8.828, 2.556, 12.32], [2.021, 5.082, 5.367], [1.091, 3.98, 6.165], [2.312, 8.802, 13.584], [4.744, 9.006, 11.226], [6.965, 6.523, 6.915], [9.005, 9.9, 9.782], [4.697, 3.998, 9.339], [1.255, 6.204, 9.681], [5.476, 10.496, 8.515], [7.81, 6.657, 9.283], [4.266, 1.364, 6.553], [8.49, 2.088, 6.922], [3.159, 6.142, 5.897], [2.283, 10.496, 5.582], [5.52, 1.051, 9.784], [9.75, 8.976, 15.952], [0.048, 2.342, 9.405], [1.906, 6.516, 12.198], [9.384, 10.019, 6.542], [2.674, 8.983, 6.095], [4.204, 9.258, 6.673], [2.622, 1.268, 6.565], [8.585, 3.684, 6.579], [8.774, 4.814, 7.759], [2.877, 6.382, 7.484], [1.382, 1.553, 9.423], [6.706, 0.15, 6.346], [2.934, 7.616, 5.213], [1.292, 8.655, 6.927], [5.474, 10.457, 14.753], [8.154, 0.487, 7.073], [1.854, 2.555, 5.987], [8.188, 8.768, 10.62], [3.176, 4.483, 9.257], [6.911, 1.672, 10.457], [5.476, 4.495, 10.656], [9.471, 7.399, 7.145], [5.21, 4.155, 12.295], [7.084, 4.106, 5.988], [7.266, 6.705, 11.853], [0.86, 5.673, 11.215], [4.725, 2.372, 9.283], [5.654, 8.12, 10.198], [10.009, 3.853, 5.732], [5.543, 4.683, 8.135], [3.205, 8.583, 11.153], [7.101, 0.545, 12.764], [6.479, 9.809, 13.658], [4.633, 5.498, 13.008], [1.916, 8.196, 12.132], [2.164, 1.002, 8.125], [7.129, 7.526, 10.508], [2.068, 5.464, 8.548], [9.806, 5.944, 11.344], [1.927, 1.214, 10.834], [4.076, 3.048, 12.432], [8.352, 6.4, 7.778], [6.032, 5.204, 6.662], [10.206, 9.215, 8.919], [9.48, 3.566, 23.138], [1.974, 10.427, 22.52], [2.084, 2.074, 20.77], [9.84, 3.64, 15.571], [0.577, 6.027, 18.704], [7.711, 8.841, 13.927], [3.417, 8.827, 22.968], [1.738, 8.096, 16.326], [7.954, 4.726, 21.118], [1.518, 6.932, 20.529], [10.058, 8.91, 24.783], [5.971, 3.95, 21.89], [2.005, 1.832, 24.444], [3.186, 1.79, 22.782], [6.752, 0.351, 18.609], [5.108, 5.92, 21.878], [1.12, 2.348, 15.349], [4.234, 3.609, 22.934], [8.791, 1.648, 22.934], [10.21, 4.648, 17.418], [3.337, 8.15, 21.091], [6.915, 4.983, 23.679], [5.986, 0.367, 21.869], [9.478, 6.593, 16.906], [9.871, 7.26, 22.897], [7.317, 7.973, 24.709], [6.042, 6.847, 23.758], [7.353, 2.148, 18.115], [9.985, 10.402, 22.643], [1.609, 3.782, 22.645], [2.086, 8.878, 24.598], [6.951, 2.344, 22.51], [3.023, 1.404, 15.412], [0.731, 7.153, 24.358], [1.828, 7.042, 22.659], [7.907, 10.213, 17.14], [5.731, 7.543, 20.653], [2.451, 5.134, 20.701], [1.997, 5.258, 24.667], [8.433, 7.363, 15.323], [10.263, 3.325, 18.967], [5.568, 9.662, 20.078], [8.099, 3.496, 14.372], [7.498, 0.912, 20.38], [8.824, 5.47, 22.899], [4.75, 7.259, 18.959], [0.764, 3.587, 20.767], [6.049, 3.736, 19.89], [0.452, 8.006, 17.752], [3.128, 5.403, 22.959], [0.617, 3.615, 24.339], [9.899, 7.242, 14.012], [8.487, 8.77, 23.304], [10.0, 1.65, 24.626], [4.957, 1.646, 15.979], [10.341, 5.444, 21.22], [10.141, 7.877, 20.102], [7.484, 10.563, 23.302], [8.114, 3.025, 19.701], [10.021, 5.441, 24.679], [8.386, 4.798, 18.44], [5.501, 8.618, 22.521], [7.542, 7.215, 22.163], [1.918, 8.422, 19.076], [4.046, 6.994, 24.02], [4.412, 0.251, 23.206], [7.306, 7.234, 19.457], [6.638, 2.623, 15.262], [8.935, 6.253, 19.852], [4.738, 1.785, 21.226], [9.648, 2.222, 21.084], [0.792, 10.5, 24.232], [0.731, 8.451, 14.729], [0.975, 1.886, 13.509], [4.287, 3.419, 16.772], [3.646, 5.858, 16.429], [10.296, 9.949, 18.198], [8.081, 4.461, 10.736], [9.354, 7.66, 12.245], [3.124, 0.829, 12.981], [2.746, 4.606, 12.974], [5.962, 5.665, 17.627], [4.935, 0.724, 17.735], [3.882, 2.809, 19.244], [1.706, 3.849, 17.091], [3.756, 8.873, 19.287], [3.978, 7.997, 15.496], [6.347, 6.237, 13.666], [0.491, 10.51, 20.466], [0.395, 2.382, 11.747], [10.26, 1.048, 16.11], [6.358, 7.156, 15.497], [5.381, 8.925, 12.719], [7.939, 5.401, 14.575], [6.73, 3.929, 12.762], [2.424, 4.056, 14.774]]}, "run_times": ["melt and quench of 2 cells with the learned potential PET-MAD, 64 runs (168 atoms): 3,238 to 5,884 s each on 4 vCPUs (AMD EPYC, Intel Xeon).", "r²SCAN relaxation, 128 runs (168 atoms): 125 to 979 s each on 16 vCPUs (AMD EPYC, Intel Xeon).", "HSE06 single point, 4 runs (168 atoms): 448 to 914 s each on 16 vCPUs (AMD EPYC, Intel Xeon)."]}